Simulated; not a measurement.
{"formula": "Mg5Ag", "space_group": "P-62m", "property": "electric field gradients and quadrupole couplings", "method": {"name": "r²SCAN", "program": "dft", "known_error": "In our tests on 74 crystals, 83 quadrupole couplings of various elements lay typically 10% from the measured ones, and within 25% four times in five, though small ones can be far off."}, "notes": ["The gradients are for atoms at rest. Vzz is the tensor's principal value of largest size. A coupling is the size of eQVzz/h, for the isotope's tabulated quadrupole moment Q (Stone, IAEA, INDC(NDS)-0833, 2021). A site's number counts its element's sites in the structure's order."], "caution": "Some of these results are doubtful; see the notes after them.", "values": {"sites": {"Mg1": {"Vzz_1e21_V_per_m2": -0.08, "asymmetry": 0.0, "Vzz_axis": "along c", "isotope": "25Mg", "quadrupole_coupling_size_MHz": 0.376, "highest_NQR_line_MHz": 0.113}, "Mg2": {"Vzz_1e21_V_per_m2": -0.08, "asymmetry": 0.96, "Vzz_axis": "along c", "isotope": "25Mg", "quadrupole_coupling_size_MHz": 0.401, "highest_NQR_line_MHz": 0.107}, "Ag": {"Vzz_1e21_V_per_m2": -0.62, "asymmetry": 0.0}}}, "structure": {"cell": {"a": 5.38, "c": 4.932}, "sites": [["Mg", "2c", "1/3", "2/3", 0], ["Mg", "3g", 0.3212, 0, 0.5], ["Ag", "1a", 0, 0, 0]], "relaxed_in": "r²SCAN", "starting_structure": "a calculated one from the Open Quantum Materials Database"}, "ground_state": {"method": "r²SCAN", "program": "dft", "energy_above_hull_meV_per_atom": 29, "magnetic_order": "none"}, "notes_on_the_results": {"notes": ["At Mg1, a coarser mesh of k-points changes the gradient by 16%.", "At Mg2, a coarser mesh of k-points changes the gradient by 13%.", "At Ag, a coarser mesh of k-points may change the gradient by up to a quarter, or by 0.04 × 10²¹ V/m² where it is small.", "Where the asymmetry is near 1, Vzz's sign and axis say little."]}, "run_times": {"this_property": ["r²SCAN single point with electric field gradients, 2 runs (6 atoms): 17 s (1,872 k-points) and 29 s (3,825 k-points) on 4 vCPUs (AMD EPYC)."]}}